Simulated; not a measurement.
{"series": "On amorphous HfF₄, one Hf atom takes one C₂H₅ after another", "what_changes": "their number", "about": "These values are gathered from the members' own records, and the series may have further members that aren't given here. A pair of members is compared in the methods that have both. The methods disagree on it if two put it in opposite orders, each by more than any stated margin, and it's otherwise too close to tell if one is within that margin. Signs are counted likewise. A percentage is null where the mean size is within the margin. Agreement between methods doesn't show that they're right.", "quantities": [{"quantity": "the energy to take up the last ligand from its acid, in eV", "methods_and_checks": ["A model of a step in thermal atomic layer etching. Materials and reagents are varied systematically, so this pair needn't be a known or workable etch. Each value is the energy of its equation's right side less the left, so a large positive one is a very unfavourable step. What isn't in square brackets is a gas. Each gas is the one written molecule, though some would condense or form dimers, as those of Al and Ga do strongly. Plane-wave PAW DFT, with no zero-point terms. Learned potentials proposed the structures, r²SCAN+rVV10 converged them, and any other method is a single point on those. RPBE has no dispersion term, so can put a state that dispersion binds, as it does a large adsorbed molecule, far too high. This sort missed our check against the temperatures at which chlorosilanes and TiCl₄ begin to etch fluoride powders, which tests only an order. Over 17 cases, the energy of an atom's whole removal from one flat face in r²SCAN+rVV10 put 28 of 38 like pairs (74%) in the measured order, where the mark was 75% and chance gives 50%. Those cases rest on seven slabs, and no other ligand or sort of surface was tested. With two or more ligands on the atom, one search alone can miss a far lower form. "], "members": [{"member": "1", "note": "[surface] + C₂H₆ → [Hf with 1 C₂H₅] + HF. Its own record lists a doubt.", "r²SCAN+rVV10": 2.24, "HSE06-D3(BJ)": 2.16, "rev-vdW-DF2": 2.25, "ωB97M-V": 2.22}, {"member": "2", "note": "[Hf with 1 C₂H₅] + C₂H₆ → [Hf with 2 C₂H₅] + HF. With 2 C₂H₅, a form with a ligand on a neighbouring atom may lie lower. Its own record lists a doubt.", "r²SCAN+rVV10": 2.49, "HSE06-D3(BJ)": 2.28, "rev-vdW-DF2": 2.36, "ωB97M-V": 2.41}, {"member": "3", "note": "[Hf with 2 C₂H₅] + C₂H₆ → [Hf with 3 C₂H₅] + HF. With 2 C₂H₅, a form with a ligand on a neighbouring atom may lie lower. With 3 C₂H₅, a form with a ligand on a neighbouring atom may lie lower. Its own record lists a doubt.", "r²SCAN+rVV10": 2.95, "HSE06-D3(BJ)": 2.91, "rev-vdW-DF2": 2.92, "RPBE": 3.52, "ωB97M-V": 2.84}, {"member": "4", "note": "[Hf with 3 C₂H₅] + C₂H₆ → [Hf with 4 C₂H₅] + HF. With 3 C₂H₅, a form with a ligand on a neighbouring atom may lie lower. With 4 C₂H₅, a form with a ligand on a neighbouring atom may lie lower. Its own record lists a doubt.", "r²SCAN+rVV10": 3.1, "HSE06-D3(BJ)": 2.9, "rev-vdW-DF2": 2.98, "ωB97M-V": 3.08}]}, {"quantity": "the energy for the atom to leave with its ligands, in eV", "methods_and_checks": ["A model of a step in thermal atomic layer etching. Materials and reagents are varied systematically, so this pair needn't be a known or workable etch. Each value is the energy of its equation's right side less the left, so a large positive one is a very unfavourable step. What isn't in square brackets is a gas. Each gas is the one written molecule, though some would condense or form dimers, as those of Al and Ga do strongly. Plane-wave PAW DFT, with no zero-point terms. Learned potentials proposed the structures, r²SCAN+rVV10 converged them, and any other method is a single point on those. RPBE has no dispersion term, so can put a state that dispersion binds, as it does a large adsorbed molecule, far too high. This sort missed our check against the temperatures at which chlorosilanes and TiCl₄ begin to etch fluoride powders, which tests only an order. Over 17 cases, the energy of an atom's whole removal from one flat face in r²SCAN+rVV10 put 28 of 38 like pairs (74%) in the measured order, where the mark was 75% and chance gives 50%. Those cases rest on seven slabs, and no other ligand or sort of surface was tested. With two or more ligands on the atom, one search alone can miss a far lower form. "], "members": [{"member": "1", "note": "[Hf with 1 C₂H₅] → [vacancy] + HfF₃(C₂H₅). Its own record lists a doubt.", "r²SCAN+rVV10": 3.1, "HSE06-D3(BJ)": 2.8, "rev-vdW-DF2": 2.25, "ωB97M-V": 3.14}, {"member": "2", "note": "[Hf with 2 C₂H₅] → [vacancy] + HfF₂(C₂H₅)₂. With 2 C₂H₅, a form with a ligand on a neighbouring atom may lie lower. Its own record lists a doubt.", "r²SCAN+rVV10": 3.12, "HSE06-D3(BJ)": 2.91, "rev-vdW-DF2": 2.33, "ωB97M-V": 3.18}, {"member": "3", "note": "[Hf with 3 C₂H₅] → [vacancy] + HfF(C₂H₅)₃. With 3 C₂H₅, a form with a ligand on a neighbouring atom may lie lower. Its own record lists a doubt.", "r²SCAN+rVV10": 2.79, "HSE06-D3(BJ)": 2.51, "rev-vdW-DF2": 1.98, "ωB97M-V": 2.91}, {"member": "4", "note": "[Hf with 4 C₂H₅] → [vacancy] + Hf(C₂H₅)₄. With 4 C₂H₅, a form with a ligand on a neighbouring atom may lie lower. Its own record lists a doubt.", "r²SCAN+rVV10": 2.37, "HSE06-D3(BJ)": 2.16, "rev-vdW-DF2": 1.61, "ωB97M-V": 2.46}]}, {"quantity": "the energy of the whole removal from this site, in eV", "methods_and_checks": ["A model of a step in thermal atomic layer etching. Materials and reagents are varied systematically, so this pair needn't be a known or workable etch. Each value is the energy of its equation's right side less the left, so a large positive one is a very unfavourable step. What isn't in square brackets is a gas. Each gas is the one written molecule, though some would condense or form dimers, as those of Al and Ga do strongly. Plane-wave PAW DFT, with no zero-point terms. Learned potentials proposed the structures, r²SCAN+rVV10 converged them, and any other method is a single point on those. RPBE has no dispersion term, so can put a state that dispersion binds, as it does a large adsorbed molecule, far too high. This sort missed our check against the temperatures at which chlorosilanes and TiCl₄ begin to etch fluoride powders, which tests only an order. Over 17 cases, the energy of an atom's whole removal from one flat face in r²SCAN+rVV10 put 28 of 38 like pairs (74%) in the measured order, where the mark was 75% and chance gives 50%. Those cases rest on seven slabs, and no other ligand or sort of surface was tested. With two or more ligands on the atom, one search alone can miss a far lower form. "], "members": [{"member": "1", "note": "[surface] + C₂H₆ → [vacancy] + HfF₃(C₂H₅) + HF. Its own record lists a doubt.", "r²SCAN+rVV10": 5.34, "HSE06-D3(BJ)": 4.96, "rev-vdW-DF2": 4.5, "RPBE": 3.02, "ωB97M-V": 5.35}, {"member": "2", "note": "[surface] + 2 C₂H₆ → [vacancy] + HfF₂(C₂H₅)₂ + 2 HF. Its own record lists a doubt.", "r²SCAN+rVV10": 7.85, "HSE06-D3(BJ)": 7.35, "rev-vdW-DF2": 6.94, "RPBE": 5.54, "ωB97M-V": 7.8}, {"member": "3", "note": "[surface] + 3 C₂H₆ → [vacancy] + HfF(C₂H₅)₃ + 3 HF. Its own record lists a doubt.", "r²SCAN+rVV10": 10.46, "HSE06-D3(BJ)": 9.86, "rev-vdW-DF2": 9.51, "RPBE": 8.19, "ωB97M-V": 10.37}, {"member": "4", "note": "[surface] + 4 C₂H₆ → [vacancy] + Hf(C₂H₅)₄ + 4 HF. Its own record lists a doubt.", "r²SCAN+rVV10": 13.15, "HSE06-D3(BJ)": 12.41, "rev-vdW-DF2": 12.12, "RPBE": 10.85, "ωB97M-V": 13.0}], "agreement": {"margin": 0.03, "all methods but RPBE": {"on_each_member's_sign": {"agree": 4, "disagree": 0}, "on_each_pair's_order": {"agree": 6, "disagree": 0}}, "all methods": {"on_each_member's_sign": {"agree": 4, "disagree": 0}, "on_each_pair's_order": {"agree": 6, "disagree": 0}}, "HSE06-D3(BJ) against r²SCAN+rVV10": {"on_each_member's_sign": {"agree": 4, "disagree": 0}, "on_each_pair's_order": {"agree": 6, "disagree": 0}, "mean_difference": -0.555, "mean_absolute_difference_as_percent_of_the_mean_size": 6.0, "mean_absolute_difference_in_changes_between_members_as_percent_of_their_mean_size": 4.5}, "rev-vdW-DF2 against r²SCAN+rVV10": {"on_each_member's_sign": {"agree": 4, "disagree": 0}, "on_each_pair's_order": {"agree": 6, "disagree": 0}, "mean_difference": -0.933, "mean_absolute_difference_as_percent_of_the_mean_size": 10.1, "mean_absolute_difference_in_changes_between_members_as_percent_of_their_mean_size": 2.3}, "ωB97M-V against r²SCAN+rVV10": {"on_each_member's_sign": {"agree": 4, "disagree": 0}, "on_each_pair's_order": {"agree": 6, "disagree": 0}, "mean_difference": -0.07, "mean_absolute_difference_as_percent_of_the_mean_size": 0.8, "mean_absolute_difference_in_changes_between_members_as_percent_of_their_mean_size": 2.0}, "RPBE against r²SCAN+rVV10": {"on_each_member's_sign": {"agree": 4, "disagree": 0}, "on_each_pair's_order": {"agree": 6, "disagree": 0}, "mean_difference": -2.3, "mean_absolute_difference_as_percent_of_the_mean_size": 25.0, "mean_absolute_difference_in_changes_between_members_as_percent_of_their_mean_size": 0.6}}}, {"quantity": "the energy to take up the last ligand from another reagent, in eV", "methods_and_checks": ["A model of a step in thermal atomic layer etching. Materials and reagents are varied systematically, so this pair needn't be a known or workable etch. Each value is the energy of its equation's right side less the left, so a large positive one is a very unfavourable step. What isn't in square brackets is a gas. Each gas is the one written molecule, though some would condense or form dimers, as those of Al and Ga do strongly. Plane-wave PAW DFT, with no zero-point terms. Learned potentials proposed the structures, r²SCAN+rVV10 converged them, and any other method is a single point on those. RPBE has no dispersion term, so can put a state that dispersion binds, as it does a large adsorbed molecule, far too high. This sort missed our check against the temperatures at which chlorosilanes and TiCl₄ begin to etch fluoride powders, which tests only an order. Over 17 cases, the energy of an atom's whole removal from one flat face in r²SCAN+rVV10 put 28 of 38 like pairs (74%) in the measured order, where the mark was 75% and chance gives 50%. Those cases rest on seven slabs, and no other ligand or sort of surface was tested. With two or more ligands on the atom, one search alone can miss a far lower form. "], "members": [{"member": "1", "note": "[surface] + Zn(C₂H₅)₂ → [Hf with 1 C₂H₅] + ZnF(C₂H₅). Its own record lists a doubt.", "r²SCAN+rVV10": 0.92, "HSE06-D3(BJ)": 0.94, "rev-vdW-DF2": 0.99, "ωB97M-V": 0.96}, {"member": "2", "note": "[Hf with 1 C₂H₅] + Zn(C₂H₅)₂ → [Hf with 2 C₂H₅] + ZnF(C₂H₅). With 2 C₂H₅, a form with a ligand on a neighbouring atom may lie lower. Its own record lists a doubt.", "r²SCAN+rVV10": 1.17, "HSE06-D3(BJ)": 1.06, "rev-vdW-DF2": 1.09, "ωB97M-V": 1.14}, {"member": "3", "note": "[Hf with 2 C₂H₅] + Zn(C₂H₅)₂ → [Hf with 3 C₂H₅] + ZnF(C₂H₅). With 2 C₂H₅, a form with a ligand on a neighbouring atom may lie lower. With 3 C₂H₅, a form with a ligand on a neighbouring atom may lie lower. Its own record lists a doubt.", "r²SCAN+rVV10": 1.63, "HSE06-D3(BJ)": 1.69, "rev-vdW-DF2": 1.65, "RPBE": 2.24, "ωB97M-V": 1.58}, {"member": "4", "note": "[Hf with 3 C₂H₅] + Zn(C₂H₅)₂ → [Hf with 4 C₂H₅] + ZnF(C₂H₅). With 3 C₂H₅, a form with a ligand on a neighbouring atom may lie lower. With 4 C₂H₅, a form with a ligand on a neighbouring atom may lie lower. Its own record lists a doubt.", "r²SCAN+rVV10": 1.78, "HSE06-D3(BJ)": 1.68, "rev-vdW-DF2": 1.71, "ωB97M-V": 1.81}]}, {"quantity": "the energy of the whole removal from this site by that reagent, in eV", "methods_and_checks": ["A model of a step in thermal atomic layer etching. Materials and reagents are varied systematically, so this pair needn't be a known or workable etch. Each value is the energy of its equation's right side less the left, so a large positive one is a very unfavourable step. What isn't in square brackets is a gas. Each gas is the one written molecule, though some would condense or form dimers, as those of Al and Ga do strongly. Plane-wave PAW DFT, with no zero-point terms. Learned potentials proposed the structures, r²SCAN+rVV10 converged them, and any other method is a single point on those. RPBE has no dispersion term, so can put a state that dispersion binds, as it does a large adsorbed molecule, far too high. This sort missed our check against the temperatures at which chlorosilanes and TiCl₄ begin to etch fluoride powders, which tests only an order. Over 17 cases, the energy of an atom's whole removal from one flat face in r²SCAN+rVV10 put 28 of 38 like pairs (74%) in the measured order, where the mark was 75% and chance gives 50%. Those cases rest on seven slabs, and no other ligand or sort of surface was tested. With two or more ligands on the atom, one search alone can miss a far lower form. "], "members": [{"member": "1", "note": "[surface] + Zn(C₂H₅)₂ → [vacancy] + HfF₃(C₂H₅) + ZnF(C₂H₅). Its own record lists a doubt.", "r²SCAN+rVV10": 4.02, "HSE06-D3(BJ)": 3.74, "rev-vdW-DF2": 3.23, "RPBE": 1.74, "ωB97M-V": 4.09}, {"member": "2", "note": "[surface] + 2 Zn(C₂H₅)₂ → [vacancy] + HfF₂(C₂H₅)₂ + 2 ZnF(C₂H₅). Its own record lists a doubt.", "r²SCAN+rVV10": 5.21, "HSE06-D3(BJ)": 4.91, "rev-vdW-DF2": 4.41, "RPBE": 2.97, "ωB97M-V": 5.27}, {"member": "3", "note": "[surface] + 3 Zn(C₂H₅)₂ → [vacancy] + HfF(C₂H₅)₃ + 3 ZnF(C₂H₅). Its own record lists a doubt.", "r²SCAN+rVV10": 6.51, "HSE06-D3(BJ)": 6.21, "rev-vdW-DF2": 5.71, "RPBE": 4.34, "ωB97M-V": 6.59}, {"member": "4", "note": "[surface] + 4 Zn(C₂H₅)₂ → [vacancy] + Hf(C₂H₅)₄ + 4 ZnF(C₂H₅). Its own record lists a doubt.", "r²SCAN+rVV10": 7.87, "HSE06-D3(BJ)": 7.54, "rev-vdW-DF2": 7.05, "RPBE": 5.72, "ωB97M-V": 7.95}], "agreement": {"margin": 0.03, "all methods but RPBE": {"on_each_member's_sign": {"agree": 4, "disagree": 0}, "on_each_pair's_order": {"agree": 6, "disagree": 0}}, "all methods": {"on_each_member's_sign": {"agree": 4, "disagree": 0}, "on_each_pair's_order": {"agree": 6, "disagree": 0}}, "HSE06-D3(BJ) against r²SCAN+rVV10": {"on_each_member's_sign": {"agree": 4, "disagree": 0}, "on_each_pair's_order": {"agree": 6, "disagree": 0}, "mean_difference": -0.302, "mean_absolute_difference_as_percent_of_the_mean_size": 5.1, "mean_absolute_difference_in_changes_between_members_as_percent_of_their_mean_size": 1.2}, "rev-vdW-DF2 against r²SCAN+rVV10": {"on_each_member's_sign": {"agree": 4, "disagree": 0}, "on_each_pair's_order": {"agree": 6, "disagree": 0}, "mean_difference": -0.802, "mean_absolute_difference_as_percent_of_the_mean_size": 13.6, "mean_absolute_difference_in_changes_between_members_as_percent_of_their_mean_size": 0.7}, "ωB97M-V against r²SCAN+rVV10": {"on_each_member's_sign": {"agree": 4, "disagree": 0}, "on_each_pair's_order": {"agree": 6, "disagree": 0}, "mean_difference": 0.0725, "mean_absolute_difference_as_percent_of_the_mean_size": 1.2, "mean_absolute_difference_in_changes_between_members_as_percent_of_their_mean_size": 0.5}, "RPBE against r²SCAN+rVV10": {"on_each_member's_sign": {"agree": 4, "disagree": 0}, "on_each_pair's_order": {"agree": 6, "disagree": 0}, "mean_difference": -2.21, "mean_absolute_difference_as_percent_of_the_mean_size": 37.4, "mean_absolute_difference_in_changes_between_members_as_percent_of_their_mean_size": 3.6}}}]}